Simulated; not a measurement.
{"formula": "Gd2ReO5", "space_group": "P4/n", "property": "electric field gradients and quadrupole couplings", "method": {"name": "r²SCAN", "program": "dft", "known_error": "In our tests on 74 crystals, none a known magnet or with a U, 83 quadrupole couplings lay typically 10% from the measured ones, but small ones can be far off, and in four salts with nearly degenerate d orbitals Fe's Mössbauer splittings were mostly 1.6 to 3 times too large."}, "notes": ["The gradients are for atoms at rest. Vzz is the tensor's principal value of largest size. A coupling is the size of eQVzz/h, for the isotope's tabulated quadrupole moment Q (Stone, IAEA, INDC(NDS)-0833, 2021). A site's number counts its element's sites in the structure's order. The gradients are calculated with harder PAW data than usual, which can change the gradients at elements other than Re by about a tenth.", "Spin–orbit coupling is left out, which can move the gradients at and beside Gd and Re. In our tests it moved some heavy elements' by next to nothing, and Bi's in Bi₂Se₃ by over half.", "The gradient at Gd is less sure than the known error says: in our tests on three metals, Gd's was 0.4 to 1.6 times the measured one.", "The gradients are those of the magnetic state, whose order, uneven filling of the orbitals or slight distortion can give a site a gradient or an asymmetry that the structure's symmetry forbids. Where it makes a site's atoms differ, the largest is given. An NQR line leaves out the hyperfine field of that order, which would split it.", "The remaining notes are on the crystal's structure and ground state.", "The gap in r²SCAN is typically 20 to 30% too narrow, by our tests.", "With spin–orbit coupling a gap in r²SCAN is usually too narrow, so it needn't be nearer the real one than the gap without.", "r²SCAN can choose the wrong magnetic order, or give one to a crystal that really has none."], "caution": "The crystal's structure or ground state is in some doubt; see the notes after the results.", "structure": {"origin_choice": 2, "cell": {"a": 8.577, "c": 5.712}, "sites": [["Gd", "8g", 0.0998, 0.6085, 0.2495], ["Re", "2c", 0.25, 0.25, 0.1511], ["Re", "2c", 0.25, 0.25, 0.5413], ["O", "2a", 0.25, 0.75, 0], ["O", "2b", 0.25, 0.75, 0.5], ["O", "8g", 0.0497, 0.1592, 0.6027], ["O", "8g", 0.0497, 0.3428, 0.0984]], "relaxed_in": "r²SCAN", "starting_structure": "a measured one from the Crystallography Open Database"}, "values": {"sites": {"Gd": {"Vzz_1e21_V_per_m2": 19.2, "asymmetry": 0.63, "isotope": "155Gd", "quadrupole_coupling_size_MHz": 589, "highest_NQR_line_MHz": 314}, "Re1": {"Vzz_1e21_V_per_m2": 61.8, "asymmetry": 0.0, "Vzz_axis": "along c", "isotope": "187Re", "quadrupole_coupling_size_MHz": 2898, "highest_NQR_line_MHz": 869}, "Re2": {"Vzz_1e21_V_per_m2": 57.9, "asymmetry": 0.0, "Vzz_axis": "along c", "isotope": "187Re", "quadrupole_coupling_size_MHz": 2715, "highest_NQR_line_MHz": 814}, "O1": {"Vzz_1e21_V_per_m2": 0.06, "asymmetry": 0.26, "isotope": "17O", "quadrupole_coupling_size_MHz": 0.037, "highest_NQR_line_MHz": 0.011}, "O2": {"Vzz_1e21_V_per_m2": 0.55, "asymmetry": 0.02, "isotope": "17O", "quadrupole_coupling_size_MHz": 0.342, "highest_NQR_line_MHz": 0.103}, "O3": {"Vzz_1e21_V_per_m2": -2.29, "asymmetry": 0.66, "isotope": "17O", "quadrupole_coupling_size_MHz": 1.42, "highest_NQR_line_MHz": 0.396}, "O4": {"Vzz_1e21_V_per_m2": -3.02, "asymmetry": 0.56, "isotope": "17O", "quadrupole_coupling_size_MHz": 1.87, "highest_NQR_line_MHz": 0.531}}}, "ground_state": {"method": "r²SCAN", "program": "dft", "energy_above_hull_meV_per_atom": 0, "magnetic_order": "antiferromagnetic"}, "notes_on_the_results": {"notes": ["By Löwdin's projections, Re1's d orbitals hold 5.05 electrons, and dxy + dx²−y² − (dxz + dyz)/2 − dz² is −0.74, with z along the axis of Vzz; Re2's d orbitals hold 5.03 electrons, and dxy + dx²−y² − (dxz + dyz)/2 − dz² is −0.77, with z along the axis of Vzz. These counts move charge from anions to cations, so they compare only between sites with like neighbours, and to about 0.03 electron. A positive imbalance makes Vzz more positive, but uneven p orbitals, which aren't counted, often outweigh it.", "The remaining notes are on the crystal's structure and ground state.", "The ground state's band edges weren't searched for again with spin–orbit coupling, so its gap with that may be too wide."]}, "run_times": {"this_property": ["r²SCAN single point with electric field gradients (32 atoms, 90 k-points, spin-polarised, 800 eV cutoff): 4.2 min on 16 vCPUs (AMD EPYC).", "r²SCAN single point (32 atoms, 90 k-points, spin-polarised): 2.5 min on 16 vCPUs (AMD EPYC).", "Together these used 1.8 vCPU-hours."]}}